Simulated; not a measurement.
{"series": "The ions of MoFX2, in the gas", "what_changes": "the ligand X", "about": "These values are gathered from the members' own records, and the series may have further members that aren't given here. A pair of members is compared in the methods that have both. The methods disagree on it if two put it in opposite orders, each by more than any stated margin, and it's otherwise too close to tell if one is within that margin. Signs are counted likewise. A percentage is null where the mean size is within the margin. Agreement between methods doesn't show that they're right.", "quantities": [{"quantity": "the vertical ionisation energy, in eV", "methods_and_checks": ["Single points in PySCF, in a triple-zeta basis with diffuse functions (quadruple zeta for CCSD(T)), on ωB97X-D3(BJ) structures, with a shared spin–orbit shift and, unless the value is vertical, zero-point energy. A member may never have been made. The check that follows covers only the members that are marked as within it. On 24 measured vertical ionisation energies of transition metals' compounds (d⁰ and d¹⁰ halides and oxides, metallocenes and two carbonyls), ωB97M-V is off by a mean of 0.22 eV (2.3%), which passes the limit of 5% that was set beforehand, as do its trends."], "members": [{"member": "MoCp2F (X = Cp)", "note": "In ωB97M-V, MoCp2F⁺ at the neutral's structure is a mixture of spins (⟨S²⟩ is 0.28, against 0.00 for a pure singlet), and no energy is corrected for that.", "ωB97M-V": 6.24, "PBE0-D3(BJ)": 6.19, "r²SCAN-D4": 6.13, "B2GP-PLYP-D3(BJ)": 6.19}, {"member": "MoH2F (X = H)", "ωB97M-V": 9.09, "PBE0-D3(BJ)": 9.14, "r²SCAN-D4": 9.09, "B2GP-PLYP-D3(BJ)": 9.1, "CCSD(T)": 9.1}, {"member": "MoFCl2 (X = Cl)", "ωB97M-V": 9.48, "PBE0-D3(BJ)": 9.39, "r²SCAN-D4": 9.11, "B2GP-PLYP-D3(BJ)": 9.27, "CCSD(T)": 9.35}], "agreement": {"margin": 0.05, "all methods": {"on_each_member's_sign": {"agree": 3, "disagree": 0}, "on_each_pair's_order": {"agree": 2, "disagree": 0, "too_close_to_tell": 1}}, "PBE0-D3(BJ) against ωB97M-V": {"on_each_member's_sign": {"agree": 3, "disagree": 0}, "on_each_pair's_order": {"agree": 3, "disagree": 0}, "mean_difference": -0.03, "mean_absolute_difference_as_percent_of_the_mean_size": 0.8, "mean_absolute_difference_in_changes_between_members_as_percent_of_their_mean_size": 4.3}, "r²SCAN-D4 against ωB97M-V": {"on_each_member's_sign": {"agree": 3, "disagree": 0}, "on_each_pair's_order": {"agree": 2, "disagree": 0, "too_close_to_tell": 1}, "mean_difference": -0.16, "mean_absolute_difference_as_percent_of_the_mean_size": 1.9, "mean_absolute_difference_in_changes_between_members_as_percent_of_their_mean_size": 11.4}, "B2GP-PLYP-D3(BJ) against ωB97M-V": {"on_each_member's_sign": {"agree": 3, "disagree": 0}, "on_each_pair's_order": {"agree": 3, "disagree": 0}, "mean_difference": -0.0833, "mean_absolute_difference_as_percent_of_the_mean_size": 1.1, "mean_absolute_difference_in_changes_between_members_as_percent_of_their_mean_size": 6.8}, "CCSD(T) against ωB97M-V": {"on_each_member's_sign": {"agree": 2, "disagree": 0}, "on_each_pair's_order": {"agree": 1, "disagree": 0}, "mean_difference": -0.06, "mean_absolute_difference_as_percent_of_the_mean_size": 0.8, "mean_absolute_difference_in_changes_between_members_as_percent_of_their_mean_size": 35.9}}}, {"quantity": "the adiabatic ionisation energy, in eV", "methods_and_checks": ["Single points in PySCF, in a triple-zeta basis with diffuse functions (quadruple zeta for CCSD(T)), on ωB97X-D3(BJ) structures, with a shared spin–orbit shift and, unless the value is vertical, zero-point energy. A member may never have been made. Each ion has the lowest form that any start reached. Other isomers weren't searched for, and may lie lower. The check that follows covers only the members that are marked as within it. On 23 measured adiabatic ionisation energies of transition metals' compounds (small oxides, carbonyls, Cp compounds and three monofluorides), ωB97M-V is off by a mean of 0.22 eV (2.9%), which passes the limit of 5% that was set beforehand, as do its trends."], "members": [{"member": "MoCp2F (X = Cp)", "ωB97M-V": 6.09, "PBE0-D3(BJ)": 6.08, "r²SCAN-D4": 6.08, "B2GP-PLYP-D3(BJ)": 5.93}, {"member": "MoH2F (X = H)", "note": "MoH2F⁺ has 1 new H–H contact at a bonding distance (0.77 Å). So this value isn't comparable with an intact ion's.", "ωB97M-V": 8.13, "PBE0-D3(BJ)": 8.19, "r²SCAN-D4": 8.43, "B2GP-PLYP-D3(BJ)": 8.08, "CCSD(T)": 8.16}, {"member": "MoFCl2 (X = Cl)", "ωB97M-V": 9.18, "PBE0-D3(BJ)": 9.08, "r²SCAN-D4": 8.88, "B2GP-PLYP-D3(BJ)": 9.01, "CCSD(T)": 9.11}], "agreement": {"margin": 0.05, "all methods": {"on_each_member's_sign": {"agree": 3, "disagree": 0}, "on_each_pair's_order": {"agree": 3, "disagree": 0}}, "PBE0-D3(BJ) against ωB97M-V": {"on_each_member's_sign": {"agree": 3, "disagree": 0}, "on_each_pair's_order": {"agree": 3, "disagree": 0}, "mean_difference": -0.0167, "mean_absolute_difference_as_percent_of_the_mean_size": 0.7, "mean_absolute_difference_in_changes_between_members_as_percent_of_their_mean_size": 5.2}, "r²SCAN-D4 against ωB97M-V": {"on_each_member's_sign": {"agree": 3, "disagree": 0}, "on_each_pair's_order": {"agree": 3, "disagree": 0}, "mean_difference": -0.00333, "mean_absolute_difference_as_percent_of_the_mean_size": 2.6, "mean_absolute_difference_in_changes_between_members_as_percent_of_their_mean_size": 19.4}, "B2GP-PLYP-D3(BJ) against ωB97M-V": {"on_each_member's_sign": {"agree": 3, "disagree": 0}, "on_each_pair's_order": {"agree": 3, "disagree": 0}, "mean_difference": -0.127, "mean_absolute_difference_as_percent_of_the_mean_size": 1.6, "mean_absolute_difference_in_changes_between_members_as_percent_of_their_mean_size": 3.9}, "CCSD(T) against ωB97M-V": {"on_each_member's_sign": {"agree": 2, "disagree": 0}, "on_each_pair's_order": {"agree": 1, "disagree": 0}, "mean_difference": -0.02, "mean_absolute_difference_as_percent_of_the_mean_size": 0.6, "mean_absolute_difference_in_changes_between_members_as_percent_of_their_mean_size": 9.5}}}, {"quantity": "the adiabatic electron affinity, in eV", "methods_and_checks": ["Single points in PySCF, in a triple-zeta basis with diffuse functions (quadruple zeta for CCSD(T)), on ωB97X-D3(BJ) structures, with a shared spin–orbit shift and, unless the value is vertical, zero-point energy. A member may never have been made. Each ion has the lowest form that any start reached. Other isomers weren't searched for, and may lie lower. The check that follows covers only the members that are marked as within it. On 36 measured adiabatic electron affinities of transition metals' compounds (mostly oxides and carbonyls, with only two halides), ωB97M-V is off by a mean of 0.20 eV (9.8%), which passes the limit of 12% that was set beforehand, as do its trends."], "members": [{"member": "MoCp2F (X = Cp)", "ωB97M-V": 0.75, "PBE0-D3(BJ)": 0.76, "r²SCAN-D4": 0.78, "B2GP-PLYP-D3(BJ)": 0.96}, {"member": "MoH2F (X = H)", "ωB97M-V": 1.41, "PBE0-D3(BJ)": 1.41, "r²SCAN-D4": 1.37, "B2GP-PLYP-D3(BJ)": 1.39, "CCSD(T)": 1.51}, {"member": "MoFCl2 (X = Cl)", "ωB97M-V": 2.14, "PBE0-D3(BJ)": 2.06, "r²SCAN-D4": 1.99, "B2GP-PLYP-D3(BJ)": 2.07, "CCSD(T)": 2.15}], "agreement": {"margin": 0.05, "all methods": {"on_each_member's_sign": {"agree": 3, "disagree": 0}, "on_each_pair's_order": {"agree": 3, "disagree": 0}}, "PBE0-D3(BJ) against ωB97M-V": {"on_each_member's_sign": {"agree": 3, "disagree": 0}, "on_each_pair's_order": {"agree": 3, "disagree": 0}, "mean_difference": -0.0233, "mean_absolute_difference_as_percent_of_the_mean_size": 2.1, "mean_absolute_difference_in_changes_between_members_as_percent_of_their_mean_size": 6.5}, "r²SCAN-D4 against ωB97M-V": {"on_each_member's_sign": {"agree": 3, "disagree": 0}, "on_each_pair's_order": {"agree": 3, "disagree": 0}, "mean_difference": -0.0533, "mean_absolute_difference_as_percent_of_the_mean_size": 5.1, "mean_absolute_difference_in_changes_between_members_as_percent_of_their_mean_size": 12.9}, "B2GP-PLYP-D3(BJ) against ωB97M-V": {"on_each_member's_sign": {"agree": 3, "disagree": 0}, "on_each_pair's_order": {"agree": 3, "disagree": 0}, "mean_difference": 0.04, "mean_absolute_difference_as_percent_of_the_mean_size": 7.0, "mean_absolute_difference_in_changes_between_members_as_percent_of_their_mean_size": 20.1}, "CCSD(T) against ωB97M-V": {"on_each_member's_sign": {"agree": 2, "disagree": 0}, "on_each_pair's_order": {"agree": 1, "disagree": 0}, "mean_difference": 0.055, "mean_absolute_difference_as_percent_of_the_mean_size": 3.1, "mean_absolute_difference_in_changes_between_members_as_percent_of_their_mean_size": 12.3}}}, {"quantity": "the peak of the total cross section for ionisation by electrons, in Å²", "methods_and_checks": ["The binary-encounter-Bethe (BEB) model, on PySCF's Hartree–Fock orbitals with its threshold moved to DFT's ionisation energy, or on G₀W₀'s levels from ωB97X-D3(BJ). Both have core potentials beyond Ne. On 1 measured peak cross section of a transition metal's compound, BEB on Hartree–Fock's levels is off by 0.30 Å² (2.0%), but that is too few to judge."], "members": [{"member": "MoCp2F (X = Cp)", "BEB on Hartree–Fock's levels": 27.0, "BEB on G₀W₀'s levels": 32.0}, {"member": "MoH2F (X = H)", "BEB on Hartree–Fock's levels": 6.52, "BEB on G₀W₀'s levels": 7.65}, {"member": "MoFCl2 (X = Cl)", "BEB on Hartree–Fock's levels": 10.8, "BEB on G₀W₀'s levels": 12.7}], "agreement": {"BEB on G₀W₀'s levels against BEB on Hartree–Fock's levels": {"on_each_member's_sign": {"agree": 3, "disagree": 0}, "on_each_pair's_order": {"agree": 3, "disagree": 0}, "mean_difference": 2.68, "mean_absolute_difference_as_percent_of_the_mean_size": 18.1, "mean_absolute_difference_in_changes_between_members_as_percent_of_their_mean_size": 18.9}}}, {"quantity": "the mean static electronic polarisability, in Å³", "methods_and_checks": ["ωB97M-V without its VV10 term, in PySCF, with all electrons in x2c-TZVPPall and diffuse functions. The polarisability is the electronic part alone, from the dipole in small static fields. The check that follows covers only the members that are marked as within it. On 16 measured polarisabilities (of hydrides, halides, three metallocenes and OsO4), ωB97M-V is off by a mean of 0.31 Å³ (3.6%), which passes the limit of 6% that was set beforehand, as do its trends."], "members": [{"member": "MoCp2F (X = Cp)", "ωB97M-V": 20.4}, {"member": "MoH2F (X = H)", "ωB97M-V": 6.89}, {"member": "MoFCl2 (X = Cl)", "ωB97M-V": 9.93}]}]}